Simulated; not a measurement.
{"formula": "Al2O3", "space_group": "Pna2_1", "property": "surface energy and band edges", "of": {"face": "(0 1 0)", "termination": "O, with half a plane of O at 0.11 Å and Al at 0.35 Å beneath it as cut"}, "method": {"name": "r²SCAN on a slab, with HSE06 for the band edges that are marked so", "program": "dft", "known_error": "In our tests on ten faces, ionisation energies were on average 0.4 eV off in HSE06 and 0.8 in r²SCAN, and up to 1.1 and 1.7 too low (MgO), and seven faces' affinities 0.3 and 0.4 eV off on average, and up to 0.9 and 1.2; the surface energy is untested."}, "notes": ["The band edges are the crystal's own, and leave out the face's states in the gap.", "The cut isn't flat, but goes round some atoms.", "The cut breaks 23.1 Al–O (1.80 to 2.19 Å) bonds per nm², for the two new faces together.", "The slab is bare and stoichiometric. A learned potential (PET-OMat) chose its cut and starting positions, from which r²SCAN relaxed it, with its middle held. A reconstruction may have been missed.", "The remaining notes are on the crystal's structure and ground state.", "A real form can lie above another if it is made at high pressure or temperature. DFT can also misrank two forms, as r²SCAN puts rutile above anatase, and hcp Co above bcc.", "The gap in r²SCAN is typically 20 to 30% too narrow, by our tests."], "values": {"surface_energy_J_per_m2": 1.92, "ionisation_energy_eV": 8.32, "electron_affinity_eV": 2.33, "ionisation_energy_hse06_eV": 9.13, "electron_affinity_hse06_eV": 2.12, "gap_at_face_eV": 3.5, "filled_surface_states_above_valence_top_eV": 1.07, "empty_surface_states_below_conduction_bottom_eV": 1.42, "tensile_surface_stress_averaged_over_directions_N_per_m": 1.6, "outer_atoms_move_out_from_slab_middle_A": {"O": 0.07}}, "measured": ["Measured on Al2O3 (phase not stated): electron affinity 1.92 eV.", "Measured on Al2O3 (phase not stated): electron affinity 1 eV.", "Measured on Al2O3 (amorphous): electron affinity 3 eV.", "Measured on Al2O3 (phase not stated): mean surface energy 0.905 J/m² (polycrystal).", "Measured on Al2O3 (phase not stated): mean surface energy 0.905 J/m² (face)."], "structure": {"cell": {"a": 4.837, "b": 8.312, "c": 8.937}, "sites": [["Al", "4a", 0.1732, 0.0305, 0], ["Al", "4a", 0.1837, 0.66, 0.0098], ["Al", "4a", 0.1861, 0.346, 0.7881], ["Al", "4a", 0.177, 0.3476, 0.2007], ["O", "4a", 0.0204, 0.8243, 0.1288], ["O", "4a", 0.0216, 0.4881, 0.6353], ["O", "4a", 0.0186, 0.1685, 0.1411], ["O", "4a", 0.1567, 0.6686, 0.3742], ["O", "4a", 0.157, 0.999, 0.4054], ["O", "4a", 0.1567, 0.3388, 0.3997]], "relaxed_in": "r²SCAN", "starting_structure": "a measured one from the Crystallography Open Database", "slab": {"atoms": 120, "thickness_A": 24.9, "surface_cell": {"a": 4.84, "b": 8.94, "gamma": 90.0}}}, "ground_state": {"method": "r²SCAN", "program": "dft", "energy_above_hull_meV_per_atom": 25, "magnetic_order": "none"}, "notes_on_the_results": {"notes": ["The remaining notes are on the crystal's structure and ground state.", "The crystal lies 25 meV per atom above another structure of this formula, a measured one (COD 2300448) in space group R-3c."]}, "run_times": {"this_property": ["The learned potential PET-OMat, first guess at the structure, which DFT may not use (40 atoms): 8 s on 4 vCPUs (AMD EPYC).", "The learned potential PET-OMat, screening and relaxations of candidate slabs, 5 runs: from 1.9 min (at most 128 atoms, 1 face) to 7.2 min (at most 200 atoms, 4 faces) on 16 vCPUs, summing to 20 min.", "r²SCAN single point, 15 runs: from 17 s (80 atoms, 6 k-points, cell with vacuum) to 4.4 min (120 atoms, 84 k-points, cell with vacuum) on 16 vCPUs (AMD EPYC), summing to 22 min.", "r²SCAN single point, 4 runs (40 atoms): from 15 s (40 k-points) to 24 s (54 k-points) on 4 vCPUs (AMD EPYC), summing to 75 s.", "r²SCAN relaxation in a fixed cell, 7 runs (cell with vacuum): from 30 s (80 atoms, 8 k-points, 5 steps) to 4.0 min (120 atoms, 40 k-points, 8 steps) on 16 vCPUs (AMD EPYC), summing to 9.0 min.", "r²SCAN single point with band energies, 2 runs (cell with vacuum): 1.7 min (120 atoms, 15 k-points, bands at 22 k-points) and 3.1 min (200 atoms, 9 k-points, bands at 14 k-points) on 16 vCPUs (AMD EPYC).", "r²SCAN single point with band energies, 2 runs (40 atoms, bands at 1 k-point): 13 s (16 k-points) and 20 s (45 k-points) on 4 vCPUs (AMD EPYC).", "HSE06 single point (40 atoms, 16 k-points): 23 s on 16 vCPUs (AMD EPYC).", "HSE06 single point, 2 runs (80 atoms, cell with vacuum): 10 min (6 k-points) and 31 min (15 k-points) on 16 vCPUs.", "HSE06 single point (120 atoms, 4 k-points, cell with vacuum): 76 min on 32 vCPUs (AMD EPYC).", "Together these used 66 vCPU-hours.", "These runs were for 4 cuts of its faces together."]}}